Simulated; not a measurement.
{"formula": "Pd2CuAl", "space_group": "P4/mmm", "property": "plasma frequency and Fermi velocity", "method": {"name": "r²SCAN", "program": "The DFT code and BoltzTraP2 26.3.1", "known_error": "In our tests on 28 metals, its plasma frequencies missed the measured ones by 13% in the median and were mostly too high, most of all in the magnets Fe and FeSn, at 1.7 and 2.6 times the measured."}, "notes": ["BoltzTraP2 interpolated the bands from 324 irreducible k-points. The sums over the Fermi surface are at 300 K, without spin–orbit coupling. The plasma frequency is Drude's, unscreened. All electrons are taken to have one mean free path λ, which isn't calculated. Correlations that make electrons heavier are left out."], "caution": "The crystal's structure or ground state is in some doubt; see the notes after the results.", "values": {"plasma_frequency_eV": 6.11, "rms_fermi_velocity_1e5_m_per_s": 8.32, "resistivity_times_mean_free_path_1e-16_ohm_m2": 11.6, "lowest_plasma_frequency_eV": 4.92, "highest_plasma_frequency_eV": 6.63, "resistivity_times_mean_free_path_along_best_axis_1e-16_ohm_m2": 9.51, "resistivity_times_mean_free_path_along_worst_axis_1e-16_ohm_m2": 20.2}, "structure": {"cell": {"a": 3.076, "c": 5.744}, "sites": [["Pd", "2g", 0, 0, 0.2531], ["Cu", "1c", 0.5, 0.5, 0], ["Al", "1d", 0.5, 0.5, 0.5]], "relaxed_in": "r²SCAN", "starting_structure": "a calculated one from the Open Quantum Materials Database"}, "ground_state": {"method": "r²SCAN", "program": "dft", "energy_above_hull_meV_per_atom": 28, "magnetic_order": "none"}, "notes_on_the_results": {"notes": ["The plasma frequency is 6.63 eV in the ab plane and 4.92 along c, with a root mean square of 6.11. On their own k-mesh, these sums have 0.28 states per eV and atom at the Fermi level.", "The resistivity times λ is 9.51 × 10⁻¹⁶ Ω m² in the ab plane and 20.2 along c, with a harmonic mean of 11.6.", "The remaining notes are on the crystal's structure and ground state.", "The crystal lies 28 meV per atom above another structure of this formula, one from OQMD in space group I4/mmm."]}, "run_times": {"this_property": ["r²SCAN single point with band energies, 3 runs (4 atoms, 810 k-points): from 10 s (bands at 324 k-points) to 13 s (bands at 320 k-points) on 4 vCPUs (Intel Xeon), summing to 36 s.", "BoltzTraP2, band interpolation and Boltzmann transport, 2 runs (4 atoms, 4 bands): 7 s (135 irreducible k-points) and 7 s (324 irreducible k-points) on 4 vCPUs (AMD EPYC).", "Together these used 3.3 vCPU-minutes."]}}